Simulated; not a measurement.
{"material": "amorphous As₂₆Ge₂₆Ga₁₇Se₃₁", "family": "selector and phase-change alloys", "design": {"base": "As", "second": "Se", "second_percent": 31, "third": "Ga", "third_percent": 17, "fourth": "Ge", "fourth_percent": 26}, "nominal_atomic_percent": {"As": 26.0, "Ga": 17.0, "Ge": 26.0, "Se": 31.0}, "method": "One cell of this glass, which learned potentials quenched from the melt and DFT then relaxed. One cell's values scatter about the glass's. The melts were cooled under a load, which was chosen to bring six trial glasses near their measured densities. So fast a quench leaves more disorder than a real glass has, and the composition may really crystallise or unmix. VASP then calculated the cells in r²SCAN+rVV10 at one k-point, without spin. A cell counts as relaxed if no force is over 0.15 eV/Å. A learned potential proposes how the ions follow a strain or a field, and directions in which it slides are pinned. That can leave one cell's modulus a fifth too high. The moduli are Voigt's averages, an upper bound. Neighbours are counted within 0.4 Å of the sum of their covalent radii but not across four-membered rings, and their means are over the atoms. The mean bond length averages each kind of bond's median. The formation energy is from the elements' crystals and molecules, whose runs had their own cutoff and k-meshes, with no correction. The electrons' responses are plain r²SCAN's. The spectrum is of independent electrons on a finer mesh, with the empty bands raised by HSE06's shift. Tauc's line is fitted where α is 100,000 to 400,000 per cm. The index is at 1550 nm, from that spectrum alone. The index leaves out the defects' absorption, below the Tauc gap or under 0.25 eV in r²SCAN. A nearly gapless cell's index can be a fifth from the others'.", "check_against_measurements": {"summary": "Against measurements on chalcogenide films and glasses, this method's mean error, and its root-mean-square error in a change, were: density 3% low and 4% (32 cases, and 1 with no value); Young's modulus 14% low and 20% (32 cases); index 7% high and 11% (18 cases); dielectric constant κ 4% high and 24% (8 cases, and 2 with no value); Tauc gap 22% low and 29% (27 cases). Over amorphous materials of all sorts, they were 1% high and 2% for 50 bond lengths, and 1% high and 13% for 53 coordination numbers. Between like materials the Tauc gap did no better than predicting no change. There were too few cases to judge dielectric constant κ. No formation energy or thermal conductivity was compared.", "properties": {"density": {"bar": "met", "least_change_taken_as_resolved": "10%"}, "Young's modulus": {"bar": "missed, with an error in a change of 20%, against a bar of 13% and 44% for predicting no change", "least_change_taken_as_resolved": "22%"}, "refractive index": {"bar": "missed, with an error in a change of 11%, against a bar of 3.5% and 22% for predicting no change", "least_change_taken_as_resolved": "13%"}, "mean bond length": {"bar": "missed, with an error in a change of 2.7% among films, against a bar of 2% and 22% for predicting no change", "least_change_taken_as_resolved": "4%"}, "mean coordination number": {"bar": "missed, with an error in a change of 13% (15% among films), against a bar of 10% and 69% for predicting no change", "least_change_taken_as_resolved": "17%"}}, "failed": {"Tauc gap, between like materials": "an error in a change of 29%, against a bar of 9% and 24% for predicting no change"}}, "atoms_in_the_cell": {"As": 27, "Ga": 17, "Ge": 27, "Se": 32}, "density_g_per_cm3": 4.971, "youngs_modulus_gpa": 46.293, "mean_coordination": 3.262, "mean_bond_length_angstrom": 2.467, "formation_energy_ev_per_atom": -0.19, "bulk_modulus_gpa": 31.831, "shear_modulus_gpa": 18.405, "failures": [], "structure_from_the_learned_potential": {"cubic_cell_side_angstrom": 13.714, "positions_angstrom": {"As": [[3.225, 9.098, 1.303], [2.224, 9.402, 11.051], [13.293, 11.853, 10.022], [5.795, 8.877, 11.907], [11.013, 0.661, 3.6], [5.373, 5.82, 0.251], [12.964, 3.431, 3.305], [11.866, 11.408, 3.932], [11.519, 2.782, 7.226], [3.057, 13.553, 11.169], [6.706, 12.624, 13.058], [11.983, 7.102, 4.7], [8.749, 3.242, 13.133], [8.769, 0.48, 9.988], [8.922, 5.83, 2.086], [0.248, 11.362, 0.346], [10.548, 3.028, 3.101], [2.181, 6.439, 5.292], [13.553, 6.225, 8.585], [1.641, 7.552, 0.201], [2.926, 7.881, 7.145], [5.828, 11.382, 9.093], [11.073, 5.675, 0.809], [10.986, 3.199, 0.629], [4.28, 8.641, 9.901], [10.35, 12.891, 12.286], [6.873, 0.85, 11.545]], "Ga": [[6.515, 13.472, 5.335], [7.958, 1.808, 1.222], [10.738, 6.206, 10.62], [8.841, 7.466, 6.485], [3.092, 9.93, 5.913], [9.565, 2.748, 10.645], [7.498, 1.816, 8.364], [5.366, 7.919, 1.549], [8.839, 8.288, 2.421], [6.749, 9.819, 5.812], [4.933, 4.497, 2.259], [9.843, 4.546, 7.33], [0.375, 12.388, 6.679], [4.286, 1.336, 3.016], [10.266, 8.735, 12.745], [6.185, 5.993, 5.807], [4.368, 3.141, 10.445]], "Ge": [[3.601, 6.407, 10.535], [12.687, 5.793, 2.693], [0.817, 8.514, 8.465], [4.218, 12.43, 13.047], [7.05, 10.91, 11.275], [2.066, 5.287, 8.991], [7.849, 5.526, 13.602], [2.825, 4.557, 6.713], [13.216, 3.667, 5.723], [12.411, 9.483, 9.719], [0.274, 2.083, 0.508], [10.354, 1.029, 5.96], [0.487, 12.298, 4.079], [13.651, 6.026, 6.146], [12.984, 9.352, 4.621], [9.041, 13.612, 2.311], [9.52, 10.711, 11.491], [11.784, 11.112, 1.522], [2.269, 3.423, 12.96], [2.038, 11.584, 9.971], [3.851, 10.003, 12.877], [12.789, 12.634, 12.302], [9.626, 11.897, 0.692], [12.808, 0.092, 8.341], [3.092, 5.83, 12.871], [1.019, 13.362, 1.691], [5.239, 13.568, 10.044]], "Se": [[10.088, 10.086, 9.278], [7.32, 11.839, 7.181], [8.959, 9.238, 4.818], [13.055, 9.942, 6.928], [2.692, 11.854, 7.547], [5.543, 5.17, 10.128], [4.928, 10.266, 4.433], [6.582, 7.878, 7.36], [7.163, 9.456, 1.244], [8.676, 6.979, 11.804], [5.272, 6.507, 3.63], [11.106, 8.72, 1.366], [1.555, 2.565, 6.25], [10.715, 12.862, 7.324], [5.087, 3.978, 6.309], [1.504, 9.982, 3.924], [10.536, 6.78, 8.103], [4.997, 1.659, 8.518], [6.429, 2.657, 2.838], [3.524, 12.995, 1.635], [7.297, 12.401, 3.385], [4.441, 2.379, 12.734], [7.964, 1.681, 5.955], [4.239, 0.416, 5.208], [1.253, 6.103, 2.076], [13.532, 1.144, 12.022], [11.589, 4.006, 10.866], [1.914, 3.224, 10.282], [8.195, 4.063, 9.031], [8.564, 5.318, 5.367], [12.289, 7.826, 11.665], [2.909, 3.226, 2.488]]}}, "structure_relaxed_by_dft": {"cubic_cell_side_angstrom": 13.699, "positions_angstrom": {"As": [[3.211, 9.05, 1.355], [2.15, 9.46, 11.105], [13.2, 11.79, 9.904], [5.716, 8.919, 11.916], [11.001, 0.665, 3.635], [5.342, 5.791, 0.282], [12.976, 3.365, 3.303], [11.843, 11.404, 3.936], [11.475, 2.784, 7.234], [3.013, 13.562, 11.164], [6.652, 12.649, 13.114], [11.988, 7.103, 4.667], [8.694, 3.181, 13.126], [8.812, 0.407, 9.983], [8.897, 5.794, 2.106], [0.266, 11.396, 0.314], [10.528, 3.037, 3.121], [2.149, 6.356, 5.166], [13.619, 6.292, 8.589], [1.662, 7.568, 0.128], [2.982, 7.81, 6.982], [5.851, 11.358, 9.134], [11.045, 5.653, 0.827], [10.957, 3.172, 0.629], [4.197, 8.75, 9.893], [10.342, 12.847, 12.323], [6.884, 0.831, 11.539]], "Ga": [[6.514, 13.421, 5.339], [7.924, 1.799, 1.278], [10.67, 6.178, 10.655], [8.851, 7.458, 6.501], [3.101, 9.925, 5.872], [9.595, 2.695, 10.657], [7.517, 1.758, 8.36], [5.369, 7.92, 1.536], [8.843, 8.264, 2.452], [6.759, 9.819, 5.811], [4.889, 4.507, 2.338], [9.801, 4.517, 7.326], [0.439, 12.409, 6.684], [4.268, 1.345, 3.066], [10.201, 8.704, 12.77], [6.162, 5.992, 5.834], [4.473, 3.204, 10.406]], "Ge": [[3.621, 6.477, 10.468], [12.695, 5.743, 2.698], [1.056, 8.527, 8.42], [4.167, 12.465, 13.087], [7.041, 10.925, 11.337], [2.122, 5.31, 8.924], [7.802, 5.473, 13.607], [2.823, 4.526, 6.647], [13.185, 3.661, 5.73], [12.279, 9.338, 9.54], [0.263, 2.124, 0.383], [10.319, 1.024, 5.973], [0.453, 12.41, 4.075], [13.644, 6.014, 6.153], [12.991, 9.359, 4.617], [9.074, 13.594, 2.312], [9.495, 10.675, 11.499], [11.774, 11.105, 1.524], [2.319, 3.444, 12.862], [1.968, 11.609, 9.941], [3.783, 10.045, 12.918], [12.782, 12.589, 12.214], [9.578, 11.806, 0.712], [12.805, 0.079, 8.341], [3.131, 5.859, 12.782], [0.962, 13.429, 1.654], [5.212, 13.542, 10.063]], "Se": [[9.941, 10.059, 9.259], [7.327, 11.837, 7.199], [8.993, 9.247, 4.846], [13.152, 9.927, 6.931], [2.761, 11.871, 7.545], [5.592, 5.265, 10.039], [4.961, 10.256, 4.394], [6.606, 7.89, 7.379], [7.182, 9.439, 1.253], [8.601, 6.951, 11.803], [5.212, 6.554, 3.665], [11.103, 8.706, 1.397], [1.533, 2.518, 6.305], [10.687, 12.844, 7.321], [5.092, 3.94, 6.276], [1.499, 10.08, 3.909], [10.531, 6.727, 8.106], [5.028, 1.659, 8.499], [6.406, 2.671, 2.9], [3.486, 12.991, 1.698], [7.361, 12.346, 3.405], [4.573, 2.469, 12.703], [7.944, 1.683, 5.941], [4.239, 0.373, 5.23], [1.184, 5.883, 1.792], [13.474, 1.135, 11.914], [11.59, 4.002, 10.889], [2.011, 3.224, 10.225], [8.192, 4.009, 9.07], [8.521, 5.32, 5.381], [12.189, 7.788, 11.672], [2.867, 3.213, 2.558]]}}, "run_times": ["melt and quench on a learned NEP in LAMMPS, and an anneal on PET-MAD-S 1.6, 6 runs (97 to 103 atoms): 953 to 1,318 s each on 4 vCPUs (AMD EPYC).", "r²SCAN+rVV10 relaxation in VASP, 6 runs (97 to 103 atoms): 324 to 533 s each on 16 vCPUs (AMD EPYC, Intel Xeon).", "r²SCAN response to a field in VASP, 4 runs (97 to 103 atoms): 1,578 to 2,501 s each on 16 vCPUs (AMD EPYC).", "r²SCAN+rVV10 force constants in VASP, 4 runs (97 to 103 atoms): 523 to 663 s each on 16 vCPUs (AMD EPYC).", "r²SCAN+rVV10 elastic constants in VASP, 6 runs (97 to 103 atoms): 667 to 1,186 s each on 16 vCPUs (AMD EPYC, Intel Xeon).", "HSE06 levels in VASP, 4 runs (97 to 103 atoms): 158 to 192 s each on 16 vCPUs (AMD EPYC, Intel Xeon).", "r²SCAN optical spectrum in VASP, 4 runs (97 to 103 atoms): 503 to 621 s each on 16 vCPUs (AMD EPYC)."]}